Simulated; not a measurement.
{"formula": "MoS2", "space_group": "P6_3/mmc", "property": "point defect", "of": {"defect": "Ge on Mo's site"}, "method": {"name": "DD-RSH-CAM supercell at one k-point, with the atoms relaxed from where r²SCAN+rVV10 left them after a search in PBEsol, and corrected for its size, with r²SCAN+rVV10's changes of energy in a larger supercell of 114 atoms", "program": "VASP 6.6.1, with our DFT code for the band gap and the permittivities, our DFT code for the step to the valence-band top and the gap's change on relaxing, and pydefect 0.10.1 for the correction", "known_error": "This sort of defect wasn't checked systematically, but donors' levels deeper than 0.1 eV were 0.4 eV from measured ones on average, and anion vacancies' 0.2 eV; those tests had no larger supercell and no relaxation in the hybrid. This method failed a later check on impurities of many sorts, though it would have passed without the cases in Ge. It missed 6 of 24 measured levels, and we allowed at most a fifth. With each missed one put at a band edge, it was off by 19% of the gap on average, and a guess of mid-gap by 28%. That leaves out 82 more, which it hadn't settled or hadn't been run for. Of the 17 in hosts other than Ge it missed 3, and was off by 14%, against that guess's 25%. Any check of this hybrid's levels against measurement, here or in the notes, used r²SCAN's step from the supercell's highest filled level to the valence-band top. None was repeated with the hybrid's own step, which is used here. That step is calculated in our DFT code, and is taken to be the same in VASP."}, "notes": ["Charges from +2 to −2 were calculated, in a supercell of 54 atoms whose images lie 9.5 Å apart. There, at one mean-value k-point, away from Γ, VASP relaxed 20 defect structures with PBEsol, and then, with r²SCAN+rVV10, the best at each charge that the defect held. A relaxation stops, often at its first step in the second functional, once it is predicted to gain under 4 meV more in the first or 8 meV in the second, and that gain is counted. One that runs out of steps may have up to 50 meV left. The size correction (after Kumagai and Oba) uses a static permittivity of 5.8 to 14.8 by axis.", "Each charge's spin was chosen at a k-point that splits degenerate levels, and in PBEsol unless another came close there, so a higher one may be the true one. An electron that might trap itself beside it wasn't sought. Only the nearest neighbours are listed, so longer bonds may be left out."], "caution": "Some of these results are doubtful; see the notes after them.", "structure": {"cell": {"a": 3.173, "c": 12.435}, "sites": [["Mo", "2c", "1/3", "2/3", 0.25], ["S", "4f", "1/3", "2/3", 0.6249]], "relaxed_in": "r²SCAN+rVV10", "starting_structure": "a measured one from the Crystallography Open Database"}, "values": {"host_band_gap_eV": 1.34, "stable_charges": [0, -1, -2], "further_charges_may_be_stable": true, "transition_levels": [{"charges": "0/-1", "above_valence_band_eV": 0.28, "below_conduction_band_eV": 1.07}, {"charges": "-1/-2", "above_valence_band_eV": 0.87, "below_conduction_band_eV": 0.48}]}, "ground_state": {"method": "r²SCAN+rVV10", "program": "our DFT code", "energy_above_hull_meV_per_atom": 0, "magnetic_order": "none"}, "notes_on_the_results": {"notes": ["VASP then relaxed the perfect cell and five of the defect's structures in DD-RSH-CAM, on the same lattice but without dispersion forces. The perfect cell's atoms moved by up to 0.02 Å, which gained 0.23 eV, and the defect's structures were given the same moves beforehand. The valence-band top is the perfect cell's highest level, moved by DD-RSH-CAM's own step from its k-point to the true top. The gap of 1.34 eV is DD-RSH-CAM's by our DFT code on r²SCAN's structure, less the 0.14 eV by which relaxing narrowed it in the crystal's own cell. The step from the perfect cell's highest filled level to the valence-band top is 0.35 eV, by two DD-RSH-CAM runs in our DFT code: the relaxed perfect supercell at its one k-point, and the crystal's own cell on a k-mesh, with its atoms given that part of the supercell's moves which keeps the crystal's symmetry. Having only one k-point shifts that level, usually downwards through the exact exchange, and counting the step from it cancels that error. DD-RSH-CAM's share of exact exchange falls from 100% at short range to 8% at long range, which is the inverse of the crystal's electronic permittivity, and is half way between at 0.3 Å. Where a band edge is made of d levels whose shell isn't full, DD-RSH-CAM's gap can be far too wide: by 1 to 3 eV in the monoxides from MnO to NiO (Liu et al., 2020, J. Phys.: Condens. Matter 32, 015502). In our tests it is 0.7 eV too wide in TiO₂, whose shell is empty, and in LiCoO₂, whose cobalt has no moment, it is 6.5 eV where HSE06 gives 4.2.", "With r²SCAN+rVV10, VASP also relaxed the states that are stable or nearly so in a larger supercell, of 114 atoms whose images lie 13.8 Å apart, and corrected them likewise. That changed their energies by +0.07 eV at 0, −0.04 eV at −1 and −0.24 eV at −2. DD-RSH-CAM wasn't run in that cell, and its energies at those charges are given the same changes. A still larger cell might move a level by up to as much again, either way.", "Not every state passed its checks in the larger supercell: at a charge of +1, a carrier that was held in the first cell didn't stay localised there. So that cell gives no settled energy at a charge of +1. Any figure for that charge is only rough, and takes its change from the nearest states that passed, as +0.07 eV at +1.", "As the Fermi level rises through the gap, the defect's charge goes from 0 to −1, then −2. (0/−1) lies 0.28 eV above the valence-band top and 1.07 eV below the conduction-band bottom. (−1/−2) lies 0.87 eV above the valence-band top and 0.48 eV below the conduction-band bottom. It isn't known whether the defect can turn positive.", "At a charge of 0, with two unpaired electrons and 89% of the atoms' spin on six Mo, it has 6 S at 2.41 Å, where Mo had 6 S at 2.39 Å. At a charge of −1, with one unpaired electron and 73% of the atoms' spin on three Mo, it has 6 S at 2.37 to 2.43 Å, where Mo had 6 S at 2.39 Å. At a charge of −2, it has 6 S at 2.38 Å, where Mo had 6 S at 2.39 Å.", "At a charge of +2 it can rearrange, but the best such structure that was found seems to miss being stable by 0.78 eV (which isn't settled) where it comes nearest: it has 4 S at 2.21 to 2.28 Å, where Mo had 6 S at 2.39 Å (of which 2 S are now 2.95 to 3.06 Å away), and lies 0.7 Å off the site.", "The defect's own relaxation in DD-RSH-CAM gained 0.05 eV at +2, 0.02 eV at +1, 0.00 eV at 0, 0.01 eV at −1 and 0.01 eV at −2.", "No figures are given for its capture of a hole at a charge of −2, since the larger supercell changed the energies of the two charges very unequally, but the atoms' relaxation between them was calculated only in the smaller one.", "In r²SCAN another spin lay about as low at a charge of 0. The hybrid wasn't run with that spin, so such a charge may be more stable than it seems here.", "The remaining notes are on the crystal's structure and ground state.", "At its size, the gap in r²SCAN+rVV10 is typically 20 to 40% too narrow, by our tests, and can be under half the real one."]}, "run_times": {"this_property": ["Our DFT code, r²SCAN DFPT permittivity and Born charges with their ground state (6 atoms, 243 k-points, further k-points of its own for the field's response): 32 s on 4 vCPUs (Intel Xeon).", "Our DFT code, RPA@r²SCAN dielectric matrix at one q-point with its ground state (6 atoms, 9 k-points, 973 empty bands, 150 eV screening cutoff): 5 s on 16 vCPUs (AMD EPYC).", "Our DFT code, DD-RSH-CAM single point (6 atoms, 243 k-points): 16 s on 16 vCPUs (AMD EPYC).", "Our DFT code, DD-RSH-CAM's screened stand-in single point with band energies (6 atoms, 243 k-points, bands at 4 k-points): 43 s on 16 vCPUs (AMD EPYC).", "Our DFT code, r²SCAN single point, 2 runs (6 atoms): 4 s (98 k-points) and 9 s (432 k-points) on 4 vCPUs (Intel Xeon).", "Our DFT code, r²SCAN single point with band energies, 4 runs (6 atoms): from 7 s (98 k-points, bands at 8 k-points) to 11 s (98 k-points, bands at 79 k-points) on 4 vCPUs (Intel Xeon), summing to 34 s.", "Our DFT code, HSE06 single point with band energies (6 atoms, 243 k-points, bands at 4 k-points): 47 s on 16 vCPUs (Intel Xeon).", "Our DFT code, r²SCAN DFPT Γ-point phonons, permittivity and Born charges with their ground state (6 atoms, 243 k-points, further k-points of its own for the field's response): 12 s on 16 vCPUs (Intel Xeon).", "pydefect, finite-size charge corrections, 29 runs: 2 to 5 s each on 4 vCPUs (AMD EPYC), summing to 78 s.", "Our DFT code, DD-RSH-CAM single point of the perfect supercell for the step to the valence-band top (54 atoms, 1 k-point): 13 s on 16 vCPUs (Intel Xeon).", "Our DFT code, DD-RSH-CAM single point with band edges, on the relaxed atoms, for the step to the valence-band top (6 atoms, 162 k-points): 13 s on 16 vCPUs (Intel Xeon).", "Our DFT code, DD-RSH-CAM single point with band edges for the step to the valence-band top (6 atoms, 162 k-points): 17 s on 16 vCPUs (Intel Xeon).", "Its runs, timed or not, include those on the perfect crystal, and the semilocal search for the defect's structures."]}}